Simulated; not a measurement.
{"formula": "Cu2FeF9", "space_group": "P-3m1", "property": "effective masses", "method": {"name": "r²SCAN+U without spin–orbit coupling or phonons, as the bare bands' conductivity masses, averaged over each edge's carriers at 300 K", "program": "The DFT code and BoltzTraP2 26.3.1", "known_error": "We have no test on magnets, whose masses depend strongly on the functional and the U."}, "notes": ["A carrier's mass is the harmonic mean over directions.", "The distance to the next band is the least at one k-point, among the states within 0.1 eV of the edge.", "Spin–orbit coupling splits a degenerate valence top, and can make the holes' density-of-states mass lighter.", "The moments are held in their order, which a real crystal may have lost at 300 K. Another order, even of nearly the same energy, can halve or double a heavy mass.", "These masses can depend strongly on the U, and with the same U two codes differed by a quarter in one of our tests. Real carriers in such a crystal may hop as small polarons, which are left out.", "The remaining notes are on the crystal's structure and ground state.", "r²SCAN+U can choose the wrong magnetic order, or give one to a crystal that really has none."], "caution": "Some of these results are doubtful; see the notes after them.", "structure": {"cell": {"a": 5.324, "c": 6.519}, "sites": [["Cu", "2d", "1/3", "2/3", 0.3369], ["Fe", "1a", 0, 0, 0], ["F", "3f", 0.5, 0, 0.5], ["F", "6i", 0.1681, 0.8319, 0.1685]], "relaxed_in": "r²SCAN+U (U = 2.5 eV on Fe)", "starting_structure": "a calculated one, made by putting other elements into a structure from the Materials Project or the Crystallography Open Database and relaxing it with the learned potential PET-OMat"}, "values": {"electron_mass_mₑ": 2.0, "electron_masses_by_direction_mₑ": {"in the ab plane": 1.4, "along c": 40}, "electron_density_of_states_mass_mₑ": 4.7, "effective_density_of_conduction_states_at_300_K_per_cm3": 2.6e+20, "distance_to_the_next_conduction_band_of_its_spin_eV": 0.19, "hole_mass_mₑ": 1.3, "hole_masses_by_direction_mₑ": {"in the ab plane": 1.3, "along c": 1.5}, "hole_density_of_states_mass_mₑ": 9.1, "effective_density_of_valence_states_at_300_K_per_cm3": 6.9e+20, "distance_to_the_next_valence_band_of_its_spin_eV": 0.0}, "ground_state": {"method": "r²SCAN+U", "program": "dft", "energy_above_hull_meV_per_atom": 26, "magnetic_order": "antiferromagnetic"}, "notes_on_the_results": {"notes": ["Two bands of one spin meet at the valence top.", "The gap of these bands, 1.57 eV, is well under HSE06's, 3.08, but HSE06 can overstate the gaps of such compounds, so either may be the nearer.", "The magnetic cell is twice as large as the crystal's primitive cell. That folds the bands, so the next band can be the same one, brought from another wavevector.", "The remaining notes are on the crystal's structure and ground state.", "The crystal has moments on Cu, which has no U, and in our tests on such compounds the gap in r²SCAN+U was typically a third of HSE06's."]}, "run_times": {"this_property": ["r²SCAN+U single point with band energies, 6 runs (24 atoms, 144 k-points, spin-polarised): from 14 s (bands at 31 k-points) to 88 s (bands at 320 k-points) on 16 vCPUs (AMD EPYC), summing to 5.0 min.", "BoltzTraP2, band interpolation and Boltzmann transport (24 atoms, 26 bands, 584 irreducible k-points): 25 s on 4 vCPUs (Intel Xeon).", "Together these used 81 vCPU-minutes."]}}